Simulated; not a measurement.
{"formula": "CoF2", "space_group": "Pnma", "property": "band gap", "method": {"name": "HSE06, without phonons or spin–orbit coupling", "program": "dft", "known_error": "In our tests on 44 magnetic insulators of 3d metals, HSE06 missed the measured gap, mostly an edge of absorption, by 0.7 eV on average, and was usually too wide."}, "notes": ["HSE06's band edges were sought on its k-mesh, at points where the ground state's bands lie at or near their edges, and where its own levels pointed to a narrower gap. So a place that symmetry doesn't fix is usually taken from those bands, and is only rough.", "Excitations within a partly filled d shell can absorb light far below this gap.", "Coordinates of k are in the reciprocal axes of the conventional cell.", "The remaining notes are on the crystal's structure and ground state.", "r²SCAN+U can choose the wrong magnetic order, or give one to a crystal that really has none."], "caution": "The crystal's structure or ground state is in some doubt; see the notes after the results.", "structure": {"cell": {"a": 9.873, "b": 3.186, "c": 4.593}, "sites": [["Co", "4c", 0.1308, 0.25, 0.0967], ["F", "4c", 0.2586, 0.25, 0.4391], ["F", "4c", 0.486, 0.25, 0.7254]], "relaxed_in": "r²SCAN+U (U = 2.3 eV on Co)", "starting_structure": "a calculated one from the Alexandria database"}, "values": {"band_gap_eV": 5.12, "gap_type": "indirect, but nearly direct", "valence_top_at": "near k = (0.5, 0.45, 0.02)", "conduction_bottom_at": "near k = (0, 0.44, 0.5)", "least_direct_gap_eV": 5.13, "least_direct_gap_at": "near k = (0, 0.44, 0.5)", "sizes_of_the_largest_moments_within_atomic_spheres_μB": {"Co": 2.65}}, "measured": ["Measured on CoF2 (rutile, P42/mnm): ordered moment 2.57 μB (powder, for Co, neutron diffraction).", "Measured on CoF2 (P42/mnm): ordered moment 2.57 μB (for Co, at a low temperature)."], "ground_state": {"method": "r²SCAN+U", "program": "dft", "energy_above_hull_meV_per_atom": 42, "band_gap_eV": 4.0, "magnetic_order": "antiferromagnetic"}, "notes_on_the_results": {"notes": ["The remaining notes are on the crystal's structure and ground state.", "The crystal's relaxation moved far from the starting structure.", "The crystal lies 42 meV per atom above another structure of this formula, a measured one (COD 2103614) in space group P4_2/mnm."]}, "run_times": {"this_property": ["HSE06 single point with band energies (12 atoms, 32 k-points, bands at 8 k-points, spin-polarised): 31 s on 16 vCPUs (AMD EPYC)."]}}